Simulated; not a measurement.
{"formula": "Ba3Zn4Ga2", "space_group": "C2/m", "property": "relaxed structure and formation energy", "method": {"name": "r²SCAN", "program": "dft", "known_error": "On alloys and other crystals with few anions or none in our tests, it missed measured formation enthalpies by 0.05 eV per atom and volumes by 1.5% on average. Its competing phases and elements may have used any of our builds. Put on one zero, their energies agreed within 0.13 meV per atom in nine of ten, but about one magnetic run in fifty ended in another state."}, "notes": ["The hull is built from a list of measured and predicted phases of these elements, in the same method. Most of those were relaxed by a learned potential and then loosely by DFT, which in a few left the potential's cell as it was.", "The states at the Fermi level are averaged over about 0.1 eV.", "A label such as Ba1 counts that element's sites, in the structure's order.", "The formation energy is relative to bcc Ba, hcp Zn and α-Ga."], "caution": "Some of these results are doubtful; see the notes after them.", "structure": {"cell": {"a": 12.573, "b": 4.55, "c": 9.207, "beta": 109.76}, "sites": [["Ba", "2a", 0, 0, 0], ["Ba", "4i", 0.3871, 0, 0.3199], ["Zn", "4i", 0.1457, 0, 0.423], ["Zn", "4i", 0.2707, 0, 0.936], ["Ga", "4i", 0.3288, 0, 0.6894]], "relaxed_in": "r²SCAN", "before_relaxation": {"source": "a calculated one from the Alexandria database", "space_group": "C2/m", "cell": {"a": 12.391, "b": 4.687, "c": 9.223, "beta": 108.01}, "sites": [["Ba", "2a", 0, 0, 0], ["Ba", "4i", 0.3821, 0, 0.3193], ["Zn", "4i", 0.128, 0, 0.4179], ["Zn", "4i", 0.2725, 0, 0.9352], ["Ga", "4i", 0.3289, 0, 0.6797]]}}, "values": {"formation_energy_eV_per_atom": -0.308, "energy_above_hull_meV_per_atom": 52, "cohesive_energy_eV_per_atom": 2.27, "band_gap_eV": 0.0, "states_at_fermi_level_per_eV_per_atom": 0.77, "unenhanced_sommerfeld_coefficient_mJ_per_K2_per_mol_of_atoms": 1.81, "density_g_per_cm3": 5.45, "volume_Å3_per_atom": 27.54, "magnetic_order": "none", "dimensions_of_bonding": 3, "is_polar": false, "nearest_neighbours_Å": {"Zn–Ga": 2.56, "Ba–Zn": 3.34}, "neighbours": {"Ba1": "8 Zn (4 at 3.56, 2 at 3.65 and 2 at 3.70 Å), 4 Ga at 3.72 Å and 4 Ba at 4.32 Å", "Ba2": "8 Zn at 3.34 to 3.82 Å, 4 Ga (2 at 3.52, 1 at 3.60 and 1 at 3.71 Å) and 3 Ba (1 at 3.56 and 2 at 4.32 Å)", "Zn1": "3 Ga (2 at 2.56 and 1 at 2.74 Å), 2 Zn at 3.40 Å and 6 Ba at 3.41 to 3.82 Å", "Zn2": "1 Ga at 2.61 Å, 2 Zn at 2.69 Å and 6 Ba at 3.34 to 3.65 Å", "Ga": "4 Zn (2 at 2.56, 1 at 2.61 and 1 at 2.74 Å) and 6 Ba at 3.52 to 3.72 Å"}, "lowest_mixture_of_other_formulas": [{"formula": "BaZn5", "space_group": "Cmcm", "share_of_atoms": 0.533, "formation_energy_eV_per_atom": -0.26, "structure_is_from": "the Materials Project"}, {"formula": "Ba8Ga7", "space_group": "P2_13", "share_of_atoms": 0.41, "formation_energy_eV_per_atom": -0.468, "structure_is_from": "the Materials Project"}, {"formula": "Ba5Ga6", "space_group": "P6_3/mcm", "share_of_atoms": 0.056, "formation_energy_eV_per_atom": -0.515, "structure_is_from": "the Materials Project"}], "energy_above_that_mixture_meV_per_atom": 52}, "notes_on_the_results": {"notes": ["DFT reaches this structure both by itself and after a learned potential has taken the relaxation's first steps. No distortion of lower symmetry was looked for, except any that an order of spins or orbitals brings, so the crystal may be unstable against one.", "Another structure of this formula, one from Alexandria in space group C2/m too, lies 3 meV per atom above the crystal, which counts as a tie, and its volume is about 4% larger.", "No lower state came from starting with parallel or opposed spins."]}, "run_times": {"relaxation_and_ground_state": ["The learned potential PET-MAD, first guess at the structure, which DFT may not use (9 atoms): 9 s on 4 vCPUs (AMD EPYC).", "r²SCAN single point, 8 runs (9 atoms): from 16 s (120 k-points, light settings) to 4.9 min (120 k-points, spin-polarised, light settings) on 4 vCPUs (Intel Xeon), summing to 10 min.", "r²SCAN single point, 5 runs: from 9 s (9 atoms, 450 k-points) to 19 s (18 atoms, 60 k-points, spin-polarised, light settings) on 16 vCPUs, summing to 68 s.", "r²SCAN relaxation, 4 runs (9 atoms): from 5 s (144 k-points, 5 steps) to 37 s (72 k-points, spin-polarised, 5 steps) on 16 vCPUs, summing to 89 s.", "r²SCAN single point with band energies (9 atoms, 225 k-points, bands at 290 k-points): 10 s on 16 vCPUs (AMD EPYC).", "Together these used 86 vCPU-minutes."]}}